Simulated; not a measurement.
{"formula": "KLiNpTe3", "space_group": "P2_1/m", "property": "electric field gradients and quadrupole couplings", "method": {"name": "r²SCAN+rVV10", "program": "dft", "known_error": "In our tests on 74 crystals, none a known magnet or with a U, 83 quadrupole couplings lay typically 10% from the measured ones, but small ones can be far off, and in four salts with nearly degenerate d orbitals Fe's Mössbauer splittings were mostly 1.6 to 3 times too large."}, "notes": ["The gradients are for atoms at rest. Vzz is the tensor's principal value of largest size. A coupling is the size of eQVzz/h, for the isotope's tabulated quadrupole moment Q (Stone, IAEA, INDC(NDS)-0833, 2021). A site's number counts its element's sites in the structure's order.", "Spin–orbit coupling is left out, which can move the gradients at and beside Np and Te. In our tests it moved some heavy elements' by next to nothing, and Bi's in Bi₂Se₃ by over half.", "The gradients are those of the magnetic state, whose order, uneven filling of the orbitals or slight distortion can give a site a gradient or an asymmetry that the structure's symmetry forbids. Where it makes a site's atoms differ, the largest is given. An NQR line leaves out the hyperfine field of that order, which would split it.", "The remaining notes are on the crystal's structure and ground state.", "A partly filled 5f shell has several states in r²SCAN, and a calculation can end in one that is up to 0.1 eV per atom above the lowest, with another gap and another ranking of the magnetic orders.", "The ground state's moments on neptunium are the spins alone, without the orbital moments that spin–orbit coupling brings. The real moments on neptunium, and their order, may be quite different, or they may vanish.", "With moments on an open 5f shell, the gap in r²SCAN+rVV10 was typically one to two thirds of HSE06's in our tests, both without spin–orbit coupling, which may narrow them.", "r²SCAN+rVV10 can choose the wrong magnetic order, or give one to a crystal that really has none."], "caution": "Some of these results are doubtful; see the notes after them.", "structure": {"cell": {"a": 9.401, "b": 4.513, "c": 10.013, "beta": 105.47}, "sites": [["K", "2e", 0.2023, 0.25, 0.2528], ["Li", "2e", 0.0808, 0.25, 0.5912], ["Np", "2e", 0.6801, 0.25, 0.156], ["Te", "2e", 0.1109, 0.25, 0.8729], ["Te", "2e", 0.5443, 0.25, 0.8376], ["Te", "2e", 0.7773, 0.25, 0.4642]], "relaxed_in": "r²SCAN+rVV10", "starting_structure": "a calculated one from the Alexandria database"}, "values": {"sites": {"K": {"Vzz_1e21_V_per_m2": 0.4, "asymmetry": 0.77, "isotope": "39K", "quadrupole_coupling_size_MHz": 0.577, "highest_NQR_line_MHz": 0.316}, "Li": {"Vzz_1e21_V_per_m2": 0.029, "asymmetry": 0.94, "Vzz_axis": "along c (towards a neighbouring Te)", "isotope": "7Li", "quadrupole_coupling_size_MHz": 0.028, "highest_NQR_line_MHz": 0.016}, "Np": {"Vzz_1e21_V_per_m2": null}, "Te1": {"Vzz_1e21_V_per_m2": -2.67, "asymmetry": 0.32}, "Te2": {"Vzz_1e21_V_per_m2": 2.29, "asymmetry": 0.92}, "Te3": {"Vzz_1e21_V_per_m2": -2.57, "asymmetry": 0.87}}}, "ground_state": {"method": "r²SCAN+rVV10", "program": "dft", "energy_above_hull_meV_per_atom": 45, "magnetic_order": "antiferromagnetic"}, "notes_on_the_results": {"notes": ["In 10²¹ V/m², Vzz comes out as +7.75 (asymmetry 0.19) at Np. That isn't given as a value, since the f shell may be partly filled, and this calculation can't be relied on for which of its orbitals are filled.", "Where the asymmetry is near 1, Vzz's sign and axis say little.", "The remaining notes are on the crystal's structure and ground state.", "The ground state's band edges weren't searched for again with spin–orbit coupling, so its gap with that may be too wide."]}, "run_times": {"this_property": ["r²SCAN+rVV10 single point with electric field gradients, with its SCF unconverged (24 atoms, 48 k-points, spin-polarised): 15 min on 16 vCPUs (Intel Xeon).", "r²SCAN+rVV10 single point with electric field gradients (24 atoms, 48 k-points, spin-polarised): 13 min on 32 vCPUs (Intel Xeon).", "Together these used 11 vCPU-hours."]}}